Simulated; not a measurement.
{"formula": "Ca2Ni3O8", "space_group": "C2/m", "property": "band gap", "method": {"name": "HSE06, without phonons or spin–orbit coupling, but for the values that name the coupling", "program": "dft", "known_error": "In our tests on eight compounds of Cr, Fe, Co or Ni without moments, HSE06's gap was always wider than the measured one, by 0.5 to 2.3 eV, about as much as it lay above plain r²SCAN's."}, "notes": ["If this gap lies between the filled and the empty d levels of Ni, HSE06 may overstate it, since in pyrite it sets such levels over 1 eV farther apart than GW does (Zhang and Jiang, 2021, Front. Chem. 9, 747972).", "HSE06's band edges were sought on its k-mesh, at points where the ground state's bands lie at or near their edges, and where its own levels pointed to a narrower gap. So a place that symmetry doesn't fix is usually taken from those bands, and is only rough.", "Coordinates of k are in the reciprocal axes of the conventional cell."], "caution": "The crystal's structure or ground state is in some doubt; see the notes after the results.", "structure": {"cell": {"a": 10.896, "b": 5.728, "c": 4.876, "beta": 109.31}, "sites": [["Ca", "4i", 0.2768, 0, 0.8335], ["Ni", "2a", 0, 0, 0], ["Ni", "4h", 0, 0.2528, 0.5], ["O", "4i", 0.0944, 0, 0.3995], ["O", "4i", 0.3989, 0, 0.5385], ["O", "8j", 0.0987, 0.2231, 0.8891]], "relaxed_in": "r²SCAN+U (U = 2.4 eV on Ni)", "starting_structure": "a calculated one from the Materials Project"}, "values": {"band_gap_eV": 2.47, "gap_type": "indirect", "valence_top_at": "zone-boundary point k = (1, 0, −0.5)", "conduction_bottom_at": "near k = (0, 0.44, 0.4)", "least_direct_gap_eV": 2.69, "least_direct_gap_at": "near k = (0, 0.44, 0.5)", "band_gap_with_spin_orbit_eV": 2.47}, "ground_state": {"method": "r²SCAN+U", "program": "dft", "energy_above_hull_meV_per_atom": 29, "band_gap_eV": 1.15, "magnetic_order": "none"}, "notes_on_the_results": {"notes": ["Spin–orbit coupling doesn't change the gap in r²SCAN on this structure, and so is taken not to change HSE06's.", "The remaining notes are on the crystal's structure and ground state.", "Learned potentials relaxed some other structures of this formula and put them higher, and DFT didn't calculate them, so one may still be lower."]}, "run_times": {"this_property": ["HSE06 single point with band energies (13 atoms, 135 k-points, bands at 6 k-points): 2.8 min on 16 vCPUs (Intel Xeon).", "r²SCAN single point, 2 runs (13 atoms): 7 s (72 k-points) and 15 s (300 k-points) on 4 vCPUs (AMD EPYC).", "r²SCAN single point with band energies (13 atoms, 72 k-points, bands at 116 k-points): 7 s on 16 vCPUs (AMD EPYC).", "r²SCAN single point with band energies, 2 runs (13 atoms, 72 k-points): 7 s (bands at 30 k-points) and 10 s (bands at 48 k-points) on 4 vCPUs (AMD EPYC).", "r²SCAN+SOC single point with band energies (13 atoms, 72 k-points, with a search for the band edges): 3.4 min on 16 vCPUs (AMD EPYC).", "Together these used 1.7 vCPU-hours.", "Of these, the runs added for a hybrid functional used 45 vCPU-minutes.", "Of these, the runs added for a study of the band edges with spin–orbit coupling used 58 vCPU-minutes."]}}